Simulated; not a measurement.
{"formula": "CoPt3O8", "space_group": "R-3m", "property": "infrared spectrum", "method": {"name": "r²SCAN+rVV10, from the harmonic vibrations at Γ and the Born charges, with those charges from Berry phases, and with the electronic permittivity in HSE06", "program": "dft", "known_error": "In our tests of r²SCAN on 200 measured infrared and Raman lines of 41 crystals, half of the frequencies were within 1.6% and nine in ten within 7%, soft ones worst, but no intensity was compared with a measurement; none of those tests was on a magnet."}, "notes": ["In our tests HSE06's electronic permittivity was 5% below the measured one in MnO, and 7 to 25% below PBEsol+U's in four oxides.", "By symmetry, the optical modes are 3A1g + 4Eg, seen in Raman spectra alone; 5A2u + 7Eu, seen in infrared spectra alone; and 2A1u + A2g, seen in neither.", "Only a few kinds of bond are examined in naming a mode's motion, so it may also stretch others.", "The lines are at their harmonic, transverse frequencies. Stability away from Γ wasn't calculated. Intensities are areas, averaged over directions and for a mole of the formula as it's written. A relative one has the largest as 100, and is null where symmetry forbids the line. Brackets give the direction of the field that is absorbed. Only the main shares of the kinetic energy are given.", "The values leave out spin–orbit coupling.", "The remaining notes are on the crystal's structure and ground state.", "Without a U, the gap in r²SCAN+rVV10 of a compound with moments on an open d shell can be several times too narrow.", "r²SCAN+rVV10 can choose the wrong magnetic order, or give one to a crystal that really has none."], "caution": "The crystal's structure or ground state is in some doubt; see the notes after the results.", "structure": {"cell": {"a": 6.081, "c": 12.753}, "sites": [["Co", "3a", 0, 0, 0], ["Pt", "9e", 0.5, 0, 0], ["O", "6c", 0, 0, 0.2574], ["O", "18h", 0.1587, 0.8413, 0.0718]], "relaxed_in": "r²SCAN+rVV10", "starting_structure": "a calculated one from the Alexandria database"}, "values": {"infrared_active_lines": 12, "strongest_line_cm-1": 522, "its_intensity_km_per_mol": 3776, "total_intensity_km_per_mol": 7003, "highest_polar_longitudinal_frequency_cm-1": 670, "lines": [{"frequency_cm-1": 143, "symmetry": "Eu (⊥ c)", "relative_intensity": 0, "raman_active": false, "kinetic_energy": "Pt 92%"}, {"frequency_cm-1": 191, "symmetry": "A1u", "relative_intensity": null, "raman_active": false, "kinetic_energy": "Pt 95%"}, {"frequency_cm-1": 210, "symmetry": "A2u (∥ c)", "relative_intensity": 0, "raman_active": false, "kinetic_energy": "Co 63%, O 22%"}, {"frequency_cm-1": 228, "symmetry": "Eu (⊥ c)", "relative_intensity": 0, "raman_active": false, "kinetic_energy": "Pt 84%"}, {"frequency_cm-1": 300, "symmetry": "A2u (∥ c)", "relative_intensity": 0, "raman_active": false, "kinetic_energy": "Pt 92%"}, {"frequency_cm-1": 372, "symmetry": "Eu (⊥ c)", "relative_intensity": 0, "raman_active": false, "kinetic_energy": "Co 61%, Pt 26%"}, {"frequency_cm-1": 373, "symmetry": "Eg", "relative_intensity": null, "raman_active": true, "kinetic_energy": "O 100%", "motion": "stretches Co–O"}, {"frequency_cm-1": 461, "symmetry": "A1g", "relative_intensity": null, "raman_active": true, "kinetic_energy": "O 100%", "motion": "stretches Pt–O"}, {"frequency_cm-1": 491, "symmetry": "A2u (∥ c)", "relative_intensity": 0, "raman_active": false, "kinetic_energy": "O 77%, Co 21%", "motion": "stretches Co–O"}, {"frequency_cm-1": 513, "symmetry": "Eg", "relative_intensity": null, "raman_active": true, "kinetic_energy": "O 100%", "motion": "stretches Pt–O"}, {"frequency_cm-1": 522, "symmetry": "Eu (⊥ c)", "relative_intensity": 100, "raman_active": false, "kinetic_energy": "O 85%", "motion": "stretches Co–O"}, {"frequency_cm-1": 543, "symmetry": "A2g", "relative_intensity": null, "raman_active": false, "kinetic_energy": "O 100%", "motion": "stretches Pt–O"}, {"frequency_cm-1": 547, "symmetry": "A1g", "relative_intensity": null, "raman_active": true, "kinetic_energy": "O 100%"}, {"frequency_cm-1": 557, "symmetry": "Eu (⊥ c)", "relative_intensity": 4, "raman_active": false, "kinetic_energy": "O 86%", "motion": "stretches Pt–O"}, {"frequency_cm-1": 566, "symmetry": "A1g", "relative_intensity": null, "raman_active": true, "kinetic_energy": "O 100%", "motion": "stretches Co–O and Pt–O"}, {"frequency_cm-1": 575, "symmetry": "Eg", "relative_intensity": null, "raman_active": true, "kinetic_energy": "O 100%", "motion": "stretches Pt–O"}, {"frequency_cm-1": 580, "symmetry": "A1u", "relative_intensity": null, "raman_active": false, "kinetic_energy": "O 95%", "motion": "stretches Pt–O"}, {"frequency_cm-1": 582, "symmetry": "A2u (∥ c)", "relative_intensity": 4, "raman_active": false, "kinetic_energy": "O 87%", "motion": "stretches Pt–O"}, {"frequency_cm-1": 588, "symmetry": "Eu (⊥ c)", "relative_intensity": 43, "raman_active": false, "kinetic_energy": "O 91%", "motion": "stretches Pt–O"}, {"frequency_cm-1": 591, "symmetry": "Eu (⊥ c)", "relative_intensity": 33, "raman_active": false, "kinetic_energy": "O 93%", "motion": "stretches Pt–O"}, {"frequency_cm-1": 620, "symmetry": "A2u (∥ c)", "relative_intensity": 0, "raman_active": false, "kinetic_energy": "O 94%", "motion": "stretches Pt–O"}, {"frequency_cm-1": 620, "symmetry": "Eg", "relative_intensity": null, "raman_active": true, "kinetic_energy": "O 100%", "motion": "stretches Pt–O"}]}, "ground_state": {"method": "r²SCAN+rVV10", "program": "dft", "energy_above_hull_meV_per_atom": 98, "magnetic_order": "antiferromagnetic", "kind_of_order_is_decided_in_this_method": false}, "notes_on_the_results": {"notes": ["The Born charges, as means over directions and each element's atoms, are 3.56 for Co, 3.35 for Pt and −1.70 for O. A line's dipole needn't follow from the mean Born charges, since their principal values run from 1.29 to 4.69 for Co, from 1.03 to 4.89 for Pt and from −2.71 to −0.49 for O.", "The remaining notes are on the crystal's structure and ground state.", "The magnetic order is undecided, since the lowest states are too close to rank with confidence."]}, "run_times": {"this_property": ["r²SCAN+rVV10 finite-difference Γ-point phonons with their ground state (24 atoms, 196 k-points, spin-polarised): 9.0 min on 16 vCPUs (AMD EPYC).", "r²SCAN+rVV10 single point with Berry-phase polarisation, 10 runs (24 atoms, 6×6×6 k-mesh, spin-polarised): 15 s to 2.1 min each on 16 vCPUs (AMD EPYC), summing to 12 min.", "HSE06 single point (24 atoms, 36 k-points, spin-polarised): 36 s on 16 vCPUs (AMD EPYC).", "HSE06 DFPT permittivity and Born charges with their ground state (24 atoms, 36 k-points, further k-points of its own for the field's response, spin-polarised): 5.5 min on 32 vCPUs (AMD EPYC).", "Together these used 8.7 vCPU-hours."]}}